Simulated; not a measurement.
{"material": "amorphous In₅₇Zn₂₉Al₁₄ oxide", "nominal_atomic_percent": {"Al": 5.94, "In": 24.2, "O": 57.54, "Zn": 12.31}, "how_its_cells_were_made": "The learned potential PET-MAD-S 1.6 cooled 6 melts of about 99 atoms (starting temperature 3100 to 3300 K) at 67 to 73 K/ps, with its pressure corrected to DFT's, to 45% of their starting temperature, and then to 300 K in a few ps. VASP, in r²SCAN+rVV10 without spin, then relaxed each glass's atoms and volume at 0 K. Springs kept the hot anions from pairing. So fast a quench leaves more disorder than a real glass has, and the composition may really crystallise or unmix.", "cell": "Number 6 of 6. One cell's values scatter about the glass's.", "atoms_in_the_cell": {"Al": 6, "In": 24, "O": 57, "Zn": 12}, "structure": {"method": "A learned potential's quench, last relaxed in r²SCAN+rVV10 by our DFT code.", "cubic_cell_side_angstrom": 10.687, "positions_angstrom": {"Al": [[7.78, 3.82, 2.46], [9.76, 3.8, 10.25], [2.21, 10.6, 2.43], [2.0, 3.88, 6.61], [7.5, 5.59, 5.14], [5.04, 3.18, 1.53]], "In": [[4.33, 1.52, 7.49], [1.09, 0.51, 5.49], [1.83, 7.71, 3.56], [4.47, 5.65, 5.55], [10.31, 0.52, 10.67], [2.36, 2.31, 10.63], [2.6, 5.55, 1.13], [6.95, 0.92, 2.31], [7.05, 1.53, 9.81], [6.28, 7.43, 7.79], [3.57, 9.08, 5.69], [7.28, 8.42, 0.34], [2.34, 3.04, 3.61], [7.31, 3.53, 7.31], [4.3, 4.4, 9.02], [9.33, 6.39, 2.17], [7.09, 4.75, 10.43], [4.58, 10.63, 10.3], [4.4, 8.6, 1.86], [9.07, 6.26, 7.91], [9.55, 9.64, 2.86], [9.74, 3.41, 5.04], [1.74, 10.04, 8.33], [6.98, 8.44, 4.55]], "O": [[2.93, 0.78, 9.2], [5.04, 4.78, 0.22], [3.31, 9.32, 3.58], [0.13, 0.12, 7.32], [10.09, 5.39, 9.55], [7.55, 10.31, 3.8], [1.23, 1.18, 1.36], [10.34, 7.8, 7.46], [5.18, 1.89, 2.91], [6.58, 10.54, 0.52], [3.27, 10.11, 1.1], [7.82, 8.2, 8.98], [1.01, 8.83, 5.25], [2.07, 7.04, 10.32], [9.12, 4.2, 1.2], [8.72, 2.16, 6.51], [5.01, 8.38, 10.32], [4.52, 6.18, 7.79], [3.06, 4.15, 5.18], [2.79, 8.4, 7.71], [9.08, 7.89, 3.94], [6.03, 6.53, 4.41], [2.24, 1.03, 3.8], [2.36, 4.35, 10.09], [8.03, 2.5, 3.66], [5.91, 1.48, 6.07], [2.95, 0.21, 6.5], [0.18, 2.46, 9.82], [6.34, 8.29, 2.37], [0.8, 2.69, 6.11], [8.41, 5.13, 3.64], [7.69, 7.04, 6.23], [5.74, 0.23, 8.56], [0.81, 6.46, 2.15], [10.14, 0.56, 4.21], [5.58, 8.85, 6.24], [8.82, 4.82, 6.27], [6.92, 2.74, 0.96], [3.72, 6.71, 2.39], [0.93, 9.3, 2.31], [8.8, 0.53, 9.18], [7.44, 6.35, 1.01], [9.32, 8.32, 1.13], [6.05, 4.32, 2.62], [4.44, 2.05, 0.21], [6.22, 4.33, 5.65], [3.17, 3.23, 7.72], [5.79, 2.94, 8.6], [8.33, 3.28, 9.33], [0.3, 3.47, 3.38], [7.14, 5.52, 8.47], [3.22, 3.68, 1.91], [9.11, 0.7, 1.64], [8.32, 9.76, 6.37], [2.97, 7.05, 5.27], [1.34, 5.38, 7.22], [0.39, 9.51, 9.84]], "Zn": [[9.96, 1.75, 7.96], [9.24, 9.48, 8.22], [5.85, 6.22, 2.42], [0.66, 8.19, 0.57], [5.93, 2.65, 4.52], [10.36, 1.84, 2.63], [8.44, 0.71, 5.22], [6.59, 10.48, 6.87], [1.47, 7.26, 6.69], [9.77, 8.47, 5.7], [1.25, 5.68, 9.11], [3.62, 7.57, 9.24]]}}, "density": {"method": "The volume that VASP's r²SCAN+rVV10 gave after the learned potential's quench.", "known_error": "It was 4% from the measured density (root mean square) in 45 oxide glasses and dense films.", "g_per_cm3": 6.28}, "thermal_conductivity": {"method": "Calculated by the harmonic theory of Allen and Feldman, in r²SCAN+rVV10 without spin, by our plane-wave PAW DFT code. That relaxed the cell's atoms again at its volume, to 0.003 eV/Å, and found its force constants by perturbation theory, at 500 eV and Γ. They were interpolated to 4×4×4 wavevectors, with the long-ranged forces of the Born charges. A mode's diffusivity sums its couplings to the others by the heat flux, and we gave that sum's delta function a Gaussian's standard deviation of 1.1 meV, which is four spacings of the lower half of the modes. The modes have Bose–Einstein statistics, and the structure is frozen at every temperature. Anharmonicity, the long free paths of sound waves, any electrons' heat and a film's interfaces are left out.", "known_error": "It usually reads low, and it failed its check on films. For about 55 bulk oxide glasses at room temperature, it gave a median 0.8 of the measured value, and 0.65 to 1.1 for eight in ten. About a quarter of those were measured as diffusivities, which we multiplied by our own heat capacities. For 19 oxide and nitride films the median was 0.8 too, but that range was 0.5 to 1.6, and it predicted the changes between one laboratory's films no better than assuming none. In–Zn and In–Ga–Zn oxides read 0.45 to 0.75, and no oxide of Hf or Zr could be checked. Other temperatures are nearly unchecked, and the cold values can be much lower still, as Si₃N₄'s was at 100 K.", "at_300_k_w_per_m_k": 0.799, "along_x_y_and_z_at_300_k_w_per_m_k": [0.758, 0.799, 0.84], "by_temperature_w_per_m_k": {"100 K": 0.442, "150 K": 0.585, "200 K": 0.684, "250 K": 0.752, "300 K": 0.799, "400 K": 0.855, "500 K": 0.886, "600 K": 0.903}}, "dielectric_response": {"method": "Perturbation theory in r²SCAN+rVV10 by our DFT code, on a shifted 2×2×2 mesh, with the ions' part from the harmonic modes at Γ. One soft mode can dominate that part in a cell.", "known_error": "These weren't themselves checked against measurements. In 356 oxide cells both constants were a median 2% above those of a method in VASP, whose static constant erred by about 25% against measured oxides. That one was 1.6 to 1.8 times too high for five of nine films with much La or Zr, and only 0.4 to 0.6 of the four highest measured constants, those of Nb₂O₅, SrTa₂O₆, LaLuO₃ and a bismuth borate.", "electronic_dielectric_constant": 4.28, "static_dielectric_constant": 17.7, "mean_born_charges_e": {"Al": 2.83, "In": 3.24, "O": -2.12, "Zn": 2.16}}, "run_times": ["r²SCAN+rVV10 relaxation, perturbation theory with a field and Allen–Feldman sums in our DFT code (99 atoms): 687 s on 16 vCPUs (AMD EPYC)."]}